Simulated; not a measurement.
{"formula": "Pb2CdO2F2", "space_group": "C2/m", "property": "spin–orbit splittings at the band edges", "method": {"name": "r²SCAN with spin–orbit coupling", "program": "dft", "known_error": "In our tests on 11 semiconductors with no atom heavier than tellurium, r²SCAN's split-off energies were typically 5% under the measured ones (in Carrier and Wei, arXiv:cond-mat/0403409), while its gaps are usually too narrow, and its spin splittings have had only one test against measurement (Sakano et al., arXiv:1205.3005)."}, "notes": ["The bands, and so the gap, were made self-consistent with spin–orbit coupling, with no atom moved.", "The crystal has an inversion, which with time reversal keeps every level twofold, so no band's spins are split.", "Coordinates of k are in the reciprocal axes of the conventional cell.", "The remaining notes are on the crystal's structure and ground state.", "The gap in r²SCAN+rVV10 is typically 20 to 30% too narrow, by our tests."], "values": {"r²SCAN_gap_without_the_coupling_eV": 2.65, "r²SCAN_gap_with_the_coupling_eV": 2.56, "valence_top_at": "zone-boundary point k = (0, 0, 0.5)", "conduction_bottom_at": "near k = (0.67, 0, −0.56)", "valence_spin_splitting_meV": 0, "valence_spin_splitting_coefficient_α_eV_Å": 0, "conduction_spin_splitting_meV": 0, "conduction_spin_splitting_coefficient_α_eV_Å": 0}, "structure": {"cell": {"a": 11.197, "b": 3.609, "c": 6.859, "beta": 118.46}, "sites": [["Pb", "4i", 0.1903, 0, 0.6712], ["Cd", "2a", 0, 0, 0], ["O", "4i", 0.1809, 0, 0.3159], ["F", "4i", 0.3826, 0, 0.0527]], "relaxed_in": "r²SCAN+rVV10", "starting_structure": "a calculated one from the Open Quantum Materials Database"}, "ground_state": {"method": "r²SCAN+rVV10", "program": "dft", "energy_above_hull_meV_per_atom": 28, "magnetic_order": "none"}, "notes_on_the_results": {"notes": ["Without the coupling, neither edge is a threefold level that lies clear of the other bands, so no split-off energy is given."]}, "run_times": {"this_property": ["r²SCAN single point, 2 runs (7 atoms): 7 s (80 k-points) and 16 s (320 k-points) on 4 vCPUs (Intel Xeon).", "r²SCAN single point with band energies, 2 runs (7 atoms, 80 k-points): 14 s (bands at 157 k-points) and 14 s (bands at 32 k-points) on 4 vCPUs (Intel Xeon).", "r²SCAN+SOC single point with band energies (7 atoms, 80 k-points, with a search for the band edges over many further k-points): 7 s on 16 vCPUs (AMD EPYC).", "Together these used 5.3 vCPU-minutes."]}}